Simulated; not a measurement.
{"formula": "Li2PdBr5", "space_group": "Cmcm", "property": "orbital make-up of the electronic states", "method": {"name": "r²SCAN+rVV10, with Löwdin's projections of the states", "program": "our DFT code", "known_error": "In our tests on 61 crystals, our DFT code and VASP agreed within 0.05 eV on a centre and 1 point on a share nine times in ten, but another choice of orbitals often changes a share by 10 to 60% of itself, and typically moves a centre by 0.1 eV, or by 0.3 for an early metal's d and 0.7 for a metal's p."}, "notes": ["Our DFT code projects the states on free atoms' orbitals, made orthogonal by Löwdin's method, and our own script averages over energy, so counts and shares are approximate.", "A shell's centre is the mean energy of the middle 80% of its filled states, over all its element's atoms, and its marks are the means around their 10% and 90% points. Its count includes its share of the bonds, so a formally empty shell has one too.", "Energies are from the Fermi level, and states are counted down to −12 eV, or −17 for Br 4p. A shell may have gaps between its marks, so its centre is a mean and needn't be a level. Weight in a distant band can pull a mark far out, and the centre too.", "Densities of states are of both spins, and are converged to about 5%, except beside narrow peaks and in dips. Those at the Fermi level are averaged over about 0.1 eV, so beside a steep edge they take in its tail.", "The rest of the states lies in shells that aren't named, such as most elements' outer s, or in no orbital, as between the atoms. Most metals' empty p shells aren't projected on, so their neighbours' counts and shares take in part of that weight.", "These states are calculated without spin–orbit coupling, which would split Br 4p."], "caution": "The crystal's structure or ground state is in some doubt; see the notes after the results.", "values": {"filled_shells": {"Pd 4d": {"electrons_per_atom": 8.7, "centre_eV": -3.38, "lower_mark_eV": -5.0, "upper_mark_eV": -1.4}, "Br 4p": {"electrons_per_atom": 5.4, "centre_eV": -2.67, "lower_mark_eV": -4.8, "upper_mark_eV": -1.2}}, "states_at_the_fermi_level_per_eV_per_atom": 0.079, "mean_states_per_eV_per_atom_in_ranges_from_the_fermi_level": {"−1.5 to 0 eV": 0.54, "−0.3 to 0 eV": 0.077, "0 to 0.3 eV": 0.09, "0 to 1.5 eV": 0.25}, "shares_at_the_fermi_level_percent": {"Br 4p": 57, "Pd 4d": 38, "the rest": 4}, "states_at_the_fermi_level_per_eV_per_atom_of_its_element": {"Pd 4d": 0.24, "Br 4p": 0.073}}, "structure": {"cell": {"a": 5.335, "b": 12.808, "c": 12.005}, "sites": [["Li", "8f", 0, 0.178, 0.0644], ["Pd", "4c", 0, 0.7994, 0.25], ["Br", "4c", 0, 0.2915, 0.25], ["Br", "8f", 0, 0.0614, 0.6104], ["Br", "8f", 0, 0.3334, 0.5958]], "relaxed_in": "r²SCAN+rVV10", "starting_structure": "a calculated one from the Alexandria database"}, "ground_state": {"method": "r²SCAN+rVV10", "program": "our DFT code", "energy_above_hull_meV_per_atom": 34, "magnetic_order": "none"}, "notes_on_the_results": {"notes": ["Within 1.5 eV of the Fermi level the density of states, per eV and atom and averaged over about 0.1 eV, is highest (1.52) at the lower end of that range. Within 1.5 eV of the Fermi level it is lowest (0.074) at −0.35 eV.", "The remaining notes are on the crystal's structure and ground state.", "In our runs, under 1% of the halogen-rich crystals that began from a measured structure were metals without moments. So the real crystal may distort, split its valences or take moments, and have a gap, though HSE06 seldom opened one in such a metal's own structure."]}, "run_times": {"this_property": ["Our DFT code, r²SCAN+rVV10 single point with density of states (16 atoms, 147 k-points, 1,014-point k-mesh for the density of states): 23 s on 16 vCPUs (AMD EPYC)."]}}